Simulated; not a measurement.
{"formula": "Ca2Pd3CuAs4", "space_group": "P-4m2", "property": "Bader charges", "method": {"name": "r²SCAN, with Bader's analysis of the density", "program": "our DFT code", "known_error": "In our tests on over 100 crystals, our DFT code's and VASP's mean charges of an element differed by 0.01 e in the median, and by about 0.3 e at most, in perchlorates, where our DFT code's match a calculation with all the electrons."}, "notes": ["Sites are numbered by element in the order of the structure's list, and are given only where an element's atoms differ by 0.05 e or more.", "A Bader charge is not an oxidation state: in a salt it's usually smaller, and in an alloy it also counts how the atoms share the space.", "Our own script averages the atoms' charges, and gives any maximum of the density on a bond between two like atoms of a non-metal or metalloid to those atoms.", "Electrons between the atoms, as in an electride, count as an atom's unless the density has a maximum there."], "values": {"mean_charges_e": {"Ca": 1.46, "Pd": -0.48, "Cu": 0.14, "As": -0.41}, "charges_of_unlike_sites_e": {"Pd1": -0.4, "Pd2": -0.51, "As1": -0.18, "As2": -0.18, "As3": -0.64}, "mean_basin_volumes_Å3": {"Ca": 14.1, "Pd": 20.2, "Cu": 14.6, "As": 21.2}}, "structure": {"cell": {"a": 4.274, "c": 10.301}, "sites": [["Ca", "2g", 0, 0.5, 0.244], ["Pd", "1a", 0, 0, 0], ["Pd", "2g", 0, 0.5, 0.6296], ["Cu", "1b", 0.5, 0.5, 0], ["As", "1c", 0.5, 0.5, 0.5], ["As", "1d", 0, 0, 0.5], ["As", "2g", 0, 0.5, 0.8674]], "relaxed_in": "r²SCAN", "starting_structure": "a calculated one from the Alexandria database"}, "ground_state": {"method": "r²SCAN", "program": "our DFT code", "energy_above_hull_meV_per_atom": 50, "magnetic_order": "none"}, "run_times": {"this_property": ["Our DFT code, r²SCAN single point with Bader charges (10 atoms, 486 k-points): 54 s on 4 vCPUs (AMD EPYC)."]}}